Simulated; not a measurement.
{"formula": "LiInS2", "space_group": "Pna2_1", "property": "relaxed structure and ground state", "method": {"name": "PBE+D3", "program": "dft", "in_general": "The crystal is relaxed with density functional theory in a plane-wave PAW code, using PBE+D3, with spin. That is PBE, a GGA functional, with the D3(BJ) correction for dispersion forces. DFT starts from a learned potential's guess (PET-MAD or PET-OMat) where that lies near the starting structure, and from the starting structure too where the guess goes far. A few collinear magnetic orders are tried wherever a moment survives, and the relaxation keeps the starting symmetry unless such an order lowers it. All this is at 0 K, for perfectly ordered crystals, without zero-point energy, spin–orbit coupling or a Hubbard U."}, "structure": {"cell": {"a": 6.881, "b": 7.983, "c": 6.477}, "sites": [["Li", "4a", 0.0856, 0.1242, 0], ["In", "4a", 0.0834, 0.6253, 0.0019], ["S", "4a", 0.0841, 0.6316, 0.3849], ["S", "4a", 0.0793, 0.1192, 0.3704]], "relaxed_in": "PBE+D3", "starting_structure": "a measured one from the Crystallography Open Database", "before_relaxation": {"space_group": "Pna2_1", "cell": {"a": 6.887, "b": 8.05, "c": 6.474}, "sites": [["Li", "4a", 0.0912, 0.1121, 0], ["In", "4a", 0.0805, 0.6256, 0.0119], ["S", "4a", 0.0802, 0.6296, 0.3923], ["S", "4a", 0.0842, 0.1263, 0.3862]]}}, "values": {"volume_Å3_per_atom": 22.24, "density_g_per_cm3": 3.47, "formation_energy_eV_per_atom": -0.985, "band_gap_eV": 2.3, "least_direct_gap_eV": 2.3, "magnetic_order": "none"}, "measured": ["Measured at an unlisted temperature: a = 6.887 Å, b = 8.050 Å and c = 6.474 Å (Doklady Akademii Nauk SSSR 280, 398, 1985; COD 1508502). The relaxed volume is 0.9% smaller. In the measured cell, the relaxed fractional coordinates put every atom within 0.12 Å of its measured place."], "notes_on_the_results": {"notes": ["Relaxed LiInS₂: space group Pna2_1, 16 atoms in the primitive cell, 22.24 Å³ per atom, 3.47 g/cm³", "Neighbours: Li has 4 S (2 at 2.39 and 2 at 2.40 Å) [LiS₄ tetrahedron]. In has 4 S (2 at 2.47 and 2 at 2.48 Å) [InS₄ tetrahedron]. S1 has 2 Li at 2.39 Å and 2 In at 2.47 and 2.48 Å. S2 has 2 Li at 2.40 Å and 2 In at 2.47 and 2.48 Å. The shortest Li–In distance is 3.95 Å, In–In 3.97 Å and Li–Li 3.98 Å.", "Formation energy: −0.985 eV per atom, from bcc Li (space group Im-3m), fcc In (space group Fm-3m, not its usual form) and orthorhombic S₈ (space group Fddd).", "Magnetism: no moments survive from a start with parallel spins.", "Band gap (PBE+D3): 2.30 eV, direct, at Γ."]}, "run_times": {"this_calculation": ["PBE+D3 single point, 2 runs (16 atoms): 12 s (120 k-points) and 15 s (36 k-points, spin-polarised) on 4 vCPUs (AMD EPYC).", "PBE+D3 relaxation (16 atoms, 36 k-points, 6 steps): 41 s on 4 vCPUs (Intel Xeon).", "PBE+D3 single point with band energies (16 atoms, 36 k-points, bands at 66 k-points): 7 s on 16 vCPUs (AMD EPYC).", "PBE+D3 single point with band energies (16 atoms, 36 k-points, bands at 4 k-points): 19 s on 4 vCPUs (Intel Xeon).", "s-dftd3, D3 dispersion energies at several volumes (16 atoms): 2 s on 4 vCPUs (AMD EPYC).", "Together these used 7.8 vCPU-minutes."]}}